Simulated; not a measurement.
{"formula": "Rb3NpF8", "space_group": "I4/mmm", "property": "magnetic ground state among collinear orders", "method": {"name": "r²SCAN+U (U = 1 eV on Np)", "program": "dft", "known_error": "Our tests don't give its error for the magnetic order of a compound of Np or Pu, and it can choose the wrong order, or give one to a crystal that really has none."}, "notes": ["The moments are spins alone, and a site's is that within a sphere whose radius is about 0.4 of its atom's shortest bond.", "The values with spin–orbit coupling rest on a further run, with no atom moved and the spins started along c. All the others leave it out. A small change in an actinide's spin doesn't show that the coupling matters little.", "The moments on neptunium are the spins alone, without the orbital moment, which opposes the spin and is usually as large or larger. The real moments on neptunium, and their order, may be quite different, or they may vanish."], "caution": "Some of these results are doubtful; see the notes after them.", "values": {"magnetic_order": "ferromagnetic", "kind_of_order_is_decided_in_this_method": false, "net_moment_μB_per_formula_unit": 2.0, "magnetisation_T": 0.1, "site_moments_μB": {"Np": 1.8}, "with_spin_orbit": {"sizes_of_spin_moments_μB": {"Np": 1.69}, "net_spin_moment_μB_per_formula_unit": 1.88}, "without_it_on_the_same_k_points": {"sizes_of_spin_moments_μB": {"Np": 1.8}, "net_spin_moment_μB_per_formula_unit": 2.0}, "list_of_orders": [{"order": "spins opposed in none of the Np–Np pairs at 6.17 Å and all at 7.45 Å", "energy_meV_per_magnetic_atom": -0.1}, {"order": "parallel spins", "energy_meV_per_magnetic_atom": 0}, {"order": "spins opposed in half of the Np–Np pairs at 6.17 Å and half at 7.45 Å", "energy_meV_per_magnetic_atom": 0.0}, {"order": "spins opposed in all of the Np–Np pairs at 6.17 Å and half at 7.45 Å", "energy_meV_per_magnetic_atom": 0.2}]}, "structure": {"cell": {"a": 6.165, "c": 12.08}, "sites": [["Rb", "2a", 0, 0, 0], ["Rb", "4d", 0, 0.5, 0.25], ["Np", "2b", 0, 0, 0.5], ["F", "16m", 0.2058, 0.2058, 0.3957]], "relaxed_in": "r²SCAN+U (U = 1 eV on Np)", "starting_structure": "a calculated one from the Alexandria database"}, "ground_state": {"method": "r²SCAN+U", "program": "dft", "energy_above_hull_meV_per_atom": 0}, "notes_on_the_results": {"notes": ["By their coarse meshes of k-points, the list's energies can be several meV off.", "The lowest orders that were compared lie within 1 meV per magnetic atom of each other, so in this method the crystal would order only below about 10 K, if at all, unless other pairs of spins couple more strongly.", "The magnetic order is undecided, since the lowest states are too close to rank with confidence. One of them has opposed spins and no net moment, and the values are for another.", "This is the lowest state found from five collinear starts. The list's distances and energies, per Np, are from rougher runs with fewer k-points, on the structure relaxed from parallel spins. With the full k-points, and relaxed only where that promised a gain, the best other state lies within 0.1 meV per Np of it. The list leaves out the state without moments, which lies at +2036.", "The electrons with a U may settle in several states, and this is the lowest that a search found in this cell."]}}